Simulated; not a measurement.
{"formula": "RbK2AgF6", "space_group": "P2_1/c", "property": "band gap", "method": {"name": "HSE06, without phonons or spin–orbit coupling", "program": "dft", "known_error": "We have no test on such magnets, and in our tests on 44 magnetic insulators of 3d metals HSE06 missed the measured gap by 0.7 eV on average."}, "notes": ["The least direct gap is taken within one spin.", "Coordinates of k are in the reciprocal axes of the conventional cell.", "The remaining notes are on the crystal's structure and ground state.", "r²SCAN can choose the wrong magnetic order, or give one to a crystal that really has none."], "caution": "The crystal's structure or ground state is in some doubt; see the notes after the results.", "values": {"band_gap_eV": 2.91, "gap_type": "between opposite spins", "valence_top_at": "zone-boundary point k = (0.5, 0, 0)", "conduction_bottom_at": "zone-boundary point k = (0.5, 0.5, −0.5)", "least_direct_gap_eV": 4.02, "least_direct_gap_at": "zone-boundary point k = (0.5, 0.5, −0.5)"}, "structure": {"cell": {"a": 6.222, "b": 6.671, "c": 10.649, "beta": 123.98}, "sites": [["Rb", "2a", 0, 0, 0], ["K", "4e", 0.2192, 0.0547, 0.7374], ["Ag", "2d", 0.5, 0, 0.5], ["F", "4e", 0.1847, 0.1643, 0.4603], ["F", "4e", 0.2561, 0.7489, 0.4111], ["F", "4e", 0.4106, 0.0807, 0.2872]], "relaxed_in": "r²SCAN", "starting_structure": "a calculated one from the Alexandria database"}, "ground_state": {"method": "r²SCAN", "program": "dft", "energy_above_hull_meV_per_atom": 20, "band_gap_eV": 1.38, "magnetic_order": "ferromagnetic", "kind_of_order_is_decided_in_this_method": false}, "notes_on_the_results": {"notes": ["The valence top is in the majority spin, and the conduction bottom in the other.", "The remaining notes are on the crystal's structure and ground state.", "The magnetic order is undecided, since the lowest states are too close to rank with confidence.", "The gap depends on the order: in r²SCAN and on the same k-points, another state, with opposed spins and no net moment, has a gap that is 0.12 eV wider."]}, "run_times": {"this_property": ["HSE06 single point with band energies (20 atoms, 24 k-points, bands at 6 k-points, spin-polarised): 60 s on 16 vCPUs (Intel Xeon)."]}}